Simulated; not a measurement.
{"formula": "SrLaInO4", "space_group": "Pca2_1", "property": "point defect", "of": {"defect": "N on O's site", "site": ["O", "4a", 0.0324, 0.9511, 0.69]}, "method": {"name": "DD-RSH-CAM supercell at one k-point, with the atoms held where r²SCAN left them after a search in PBEsol, and corrected for its size", "program": "VASP 6.6.1, with our DFT code for the band gap and the permittivities, and pydefect 0.10.1 for the correction", "known_error": "Four deep acceptors' levels were 0.4 to 1.2 eV deeper than measured."}, "notes": ["In our tests on nine oxides of Zn, Cd or main-group metals, DD-RSH-CAM's gap was always wider than the measured one, by 0.7 eV on average. So this gap may be too wide, and levels may lie nearer one edge or both than is given.", "The remaining notes are on the crystal's structure and ground state.", "The gap in r²SCAN is typically 20 to 30% too narrow, by our tests."], "caution": "Some of these results are doubtful; see the notes after them.", "structure": {"cell": {"a": 12.557, "b": 5.945, "c": 5.86}, "sites": [["Sr", "4a", 0.1477, 0.2067, 0], ["La", "4a", 0.146, 0.6932, 0.4808], ["In", "4a", 0.0005, 0.2461, 0.4895], ["O", "4a", 0.0281, 0.46, 0.7804], ["O", "4a", 0.0324, 0.9511, 0.69], ["O", "4a", 0.1696, 0.3008, 0.4138], ["O", "4a", 0.1744, 0.7756, 0.0823]], "relaxed_in": "r²SCAN", "starting_structure": "a calculated one from the Materials Project"}, "values": {"host_band_gap_eV": 5.51, "stable_charges": [3, 0, -1], "further_charges_may_be_stable": true, "transition_levels": [{"charges": "+3/0", "above_valence_band_eV": 1.96, "below_conduction_band_eV": 3.55}, {"charges": "0/-1", "above_valence_band_eV": 2.83, "below_conduction_band_eV": 2.68}]}, "ground_state": {"method": "r²SCAN", "program": "our DFT code", "energy_above_hull_meV_per_atom": 35, "magnetic_order": "none"}, "notes_on_the_results": {"notes": ["Charges from +3 to −1 were calculated, in a supercell of 112 atoms whose images lie 11.9 Å apart. There, at one mean-value k-point, away from Γ, VASP relaxed 20 defect structures with PBEsol, and then, with r²SCAN, the best at each charge that the defect held. A relaxation stops, often at its first step in the second functional, once it is predicted to gain under 4 meV more in the first or 8 meV in the second, and that gain is counted. One that runs out of steps may have up to 50 meV left. The size correction (after Kumagai and Oba) uses a static permittivity of 17.6 to 17.9 by axis. Of three sites it is on the one that is lowest at a charge of −1, by 0.04 and 0.15 eV in PBEsol. Its other charges were started only there, and on another site its levels may differ. Of the four sites that O has, only three were calculated.", "VASP then ran DD-RSH-CAM on five of the defect's structures and on the perfect cell, with the atoms held. Those are the states that were stable in r²SCAN or might become so, and the hybrid hasn't tested any other charge. The valence-band top is the perfect cell's highest level, moved by r²SCAN's step from its k-point to the true top, and the gap of 5.5 eV is DD-RSH-CAM's by our DFT code. DD-RSH-CAM's share of exact exchange falls from 100% at short range to 25% at long range, which is the inverse of the crystal's electronic permittivity, and is half way between at 0.3 Å.", "As the Fermi level rises through the gap, the defect's charge goes from +3 to 0, then −1. (+3/0) lies 1.96 eV above the valence-band top and 3.55 eV below the conduction-band bottom. It takes more than one electron at once (negative U), and there the charge +2 lies 1.96 eV higher and +1 lies 0.17 eV higher. (0/−1) lies 2.83 eV above the valence-band top and 2.68 eV below the conduction-band bottom.", "Counting from the valence-band top, the study from r²SCAN's energies, in HSE06's gap of 4.3 eV, has (+3/0) at 0.95 eV; (0/−1) at 1.80 eV. That puts (+3/0) 3.36 eV and (0/−1) 2.51 eV below HSE06's conduction-band bottom.", "At a charge of −1, it has 2 In at 2.11 Å, 1 La at 2.34 Å and 2 Sr at 2.71 to 2.74 Å, where O had 2 In at 2.15 Å, 1 La at 2.43 Å and 2 Sr at 2.69 to 2.78 Å. At a charge of 0, with one unpaired electron and 78% of the atoms' spin on one N, it has 2 In at 2.18 Å, 1 La at 2.47 Å and 2 Sr at 2.76 to 2.79 Å, where O had 2 In at 2.15 Å, 1 La at 2.43 Å and 2 Sr at 2.69 to 2.78 Å. At a charge of +3, it has 2 O at 1.42 to 1.49 Å, 1 In at 2.12 Å, 1 La at 2.57 Å and 1 Sr at 2.90 Å, where O had 2 In at 2.15 Å, 1 La at 2.43 Å and 2 Sr at 2.69 to 2.78 Å (of which 1 Sr is now 4.04 Å away and 1 In is now 3.93 Å away), and lies 1.7 Å off the site, and one O atom has moved 0.8 Å off its site.", "At a charge of +3, DD-RSH-CAM leaves a force of 1.0 eV/Å, net of any in the perfect cell, on an atom, so that state might gain up to some tenths of an eV by relaxing.", "No charge more positive than +3 was calculated, though it may reach one, so a level may be missing. Only the nearest neighbours are listed, so longer bonds may be left out."]}, "run_times": {"this_property": ["Our DFT code, r²SCAN DFPT permittivity and Born charges with their ground state (28 atoms, 24 k-points, further k-points of its own for the field's response): 62 s on 16 vCPUs (AMD EPYC).", "Our DFT code, RPA@r²SCAN dielectric matrix at one q-point with its ground state (28 atoms, 2 k-points, 1,825 empty bands, 150 eV screening cutoff): 89 s on 16 vCPUs (AMD EPYC).", "Our DFT code, DD-RSH-CAM single point (28 atoms, 18 k-points): 3.0 min on 16 vCPUs (Intel Xeon 6975P-C).", "Our DFT code, DD-RSH-CAM's screened stand-in single point with band energies (28 atoms, 18 k-points, bands at 1 k-point): 4.8 min on 16 vCPUs (Intel Xeon).", "Our DFT code, r²SCAN single point (28 atoms, 24 k-points): 27 s on 4 vCPUs (Intel Xeon 6975P-C).", "Our DFT code, HSE06 single point with band energies (28 atoms, 18 k-points, bands at 1 k-point): 2.5 min on 16 vCPUs (AMD EPYC).", "Our DFT code, r²SCAN single point with band energies (28 atoms, 75 k-points, bands at 4 k-points): 16 s on 4 vCPUs (AMD EPYC 9R05).", "Our DFT code, r²SCAN DFPT Γ-point phonons, permittivity and Born charges with their ground state (28 atoms, 24 k-points, further k-points of its own for the field's response): 7.1 min on 4 vCPUs (Intel Xeon 6975P-C).", "pydefect, finite-size charge corrections, 27 runs: 2 to 3 s each on 4 vCPUs, summing to 63 s.", "Its runs, timed or not, include those on the perfect crystal, and the semilocal search for the defect's structures."]}}